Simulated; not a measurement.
{"formula": "La7ScAl8O24", "space_group": "Pm-3m", "property": "dielectric response", "method": {"name": "r²SCAN perturbation theory, at 0 K", "program": "dft"}, "notes": ["But for a few atoms, the crystal's cell is nearly 8 copies of a smaller one. The smaller cell's bands and phonon branches are folded into this one's zone, so a gap may be direct, or a state or mode lie at Γ, only by that folding.", "The indices and the reflectance, at normal incidence, hold well below the gap and above the vibrations, and the polarisability is by Clausius and Mossotti's relation.", "Tensors have x along a and y in the plane of a and b, and a Born tensor is that of the atom at its site's listed position, with a row for each direction of the field. An element's sites are numbered in the structure's order.", "The listed frequencies are harmonic, at Γ and transverse, with each degenerate set given once, and a negative one is imaginary. Stability away from Γ wasn't calculated.", "The remaining notes are on the crystal's structure and ground state.", "The gap in r²SCAN is typically 20 to 30% too narrow, by our tests."], "structure": {"cell": {"a": 7.533}, "sites": [["La", "1a", 0, 0, 0], ["La", "3c", 0, 0.5, 0.5], ["La", "3d", 0.5, 0, 0], ["Sc", "1b", 0.5, 0.5, 0.5], ["Al", "8g", 0.2524, 0.2524, 0.2524], ["O", "12i", 0, 0.2511, 0.2511], ["O", "12j", 0.5, 0.2544, 0.2544]], "relaxed_in": "r²SCAN", "starting_structure": "a calculated one from the Materials Project"}, "values": {"static_permittivity": null, "electronic_permittivity": 4.61, "ionic_permittivity": null, "refractive_index": 2.15, "principal_refractive_indices": [2.146, 2.146, 2.146], "birefringence": 0.0, "reflectance_below_the_gap": 0.133, "electronic_polarisability_Å3_per_formula_unit": 55.7, "static_permittivity_tensor": null, "electronic_permittivity_tensor": [[4.61, 0, 0], [0, 4.61, 0], [0, 0, 4.61]], "born_charges_e": [{"site": "La1", "mean": 4.49}, {"site": "La2", "mean": 4.43, "tensor": [[4.62, 0, 0], [0, 4.34, 0], [0, 0, 4.34]]}, {"site": "La3", "mean": 4.56, "tensor": [[4.48, 0, 0], [0, 4.59, 0], [0, 0, 4.59]]}, {"site": "Sc", "mean": 4.59}, {"site": "Al", "mean": 2.9, "tensor": [[2.9, 0.04, 0.04], [0.04, 2.9, 0.04], [0.04, 0.04, 2.9]]}, {"site": "O1", "mean": -2.5, "tensor": [[-2.49, 0, 0], [0, -2.5, 0], [0, 0, -2.5]]}, {"site": "O2", "mean": -2.44, "tensor": [[-2.37, 0, 0], [0, -2.48, 0], [0, 0, -2.48]]}], "infrared_active_frequencies_cm-1": [-188, 95, 111, 137, 160, 211, 328, 349, 431, 479, 551, 660, 723], "permittivity_that_each_adds": null, "other_optical_frequencies_cm-1": [-179, -145, 94, 100, 136, 193, 240, 274, 310, 339, 344, 351, 352, 352, 359, 369, 373, 379, 414, 421, 499, 510, 510, 526, 542, 545, 631, 637, 669, 671, 672, 682, 771, 813], "highest_polar_longitudinal_frequency_cm-1": 772}, "ground_state": {"method": "r²SCAN", "program": "dft", "energy_above_hull_meV_per_atom": 65, "magnetic_order": "none"}, "notes_on_the_results": {"notes": ["The static permittivity is too unsure to count as a result. A vibration at Γ is imaginary, at 188i cm⁻¹, so in r²SCAN the crystal would distort, unless zero-point motion or heat holds it. The ions' response holds only at a minimum. Moving the atoms along the vibration at 188i cm⁻¹ would lower the space group to P4mm, R3m or Amm2, or further, depending on how its components are combined. From the electrons and the real vibrations alone, the static permittivity would be 26.4. That leaves out a polar vibration that came out imaginary or at zero, so a real crystal's value may be far higher for a field along that vibration's dipole.", "The lowest optical vibration's kinetic energy is 75% Sc and 19% O, and the highest one's 99% O.", "By site, the lowest vibration's kinetic energy is 75% Sc and 17% O2.", "The structure's symmetry forbids piezoelectricity."], "on_the_method": {"known_error": "In our tests against measurements, in r²SCAN, electronic permittivities under 5, in transition metals' compounds, were typically 10% off (4 crystals)."}}, "run_times": {"this_property": ["r²SCAN DFPT Γ-point phonons, permittivity and Born charges with their ground state (40 atoms, 3×3×3 k-mesh, further k-points of its own for the field's response): 69 s on 16 vCPUs (Intel Xeon)."]}}